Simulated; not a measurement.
{"material": "amorphous SiO₂/largely crystalline HfO₂ with an oxide layer of 75% Ca and 25% Ti", "family": "dipole layers between amorphous silica and largely crystalline hafnia", "design": {"dopant": "Ti", "codopant": "Ca", "share": 75}, "added_cations_1e14_per_cm2": {"Ca": 5.44, "Ti": 1.81}, "method": "Learned potentials made this structure. NEP89 quenched the two films, and PET-MAD relaxed them, and then, with every mass set to 25 u, melted the middle of the stack at 5000 K, held it at 3200 K for 4.5 ps, cooled it to 1400 K in 9 ps and then to 100 K, and relaxed it. r²SCAN at 500 eV (PAW, Γ point, dipole correction) then relaxed it for up to 12 steps, towards 0.12 eV/Å. Atoms tagged 0 stayed where the potentials put them, and those tagged 2 moved as one body. The undoped stacks' and crystalline oxides' values were calculated beforehand in the DFT code, with the same PAW files. A threshold shift is the vacuum step of a blank, which is the same stack with a layer of HfO₂, less this stack's.", "check_against_measurements": "This method missed its check: for six elements, differences between mean shifts were 0.32 V off, where 0.25 was allowed and predicting no change gives 0.44. That supports a large change's direction, and not its size. The other quantities are unchecked. No measured shift was compared for Ca. Measured with Ti alone, in other stacks: about +0.25 V for 1 nm of its oxide (Maeng et al., Applied Physics Letters 96, 082905, 2010).", "limits": "There is no silicon channel, gate metal or fixed charge, and the layer was put at the interface by hand. The potentials have no explicit long-range electrostatics. PET-MAD's energies favour large dipoles more than r²SCAN's do, so it probably exaggerates differences between layers. The slab's free faces can set its gap. The melt's height is fixed by an assumed volume for each oxide, which the added thickness mostly repeats.", "note": "This is one small glass. Its step scatters from glass to glass by 0.6 to 1.2 V, depending on the layer, so only the mean of many is a prediction. A state's shares are as the DFT code divides it among the atoms, and another division would give other shares.", "zero_of_the_shifts": "The blank only adds HfO₂ to HfO₂, which should shift nothing, yet its vacuum step lies 0.26 ± 0.05 V from that of the stack with no layer, for an unknown cause. So the zero of these shifts is unsure by about that much, and those from the blank were mostly more negative than the measured ones.", "threshold_shift_of_all_cells_V": {"mean": -0.563, "standard_error": 0.072, "cells": 128, "mean_from_the_stack_with_no_layer": -0.298}, "r2SCAN": {"vacuum_step_hafnia_less_silica_eV": -1.707, "slab_gap_eV": 3.158, "highest_filled_state_shares": {"O": 0.95, "Si": 0.04, "Hf": 0.0, "Ca": 0.01, "Ti": 0.0}, "lowest_empty_state_shares": {"O": 0.2, "Si": 0.0, "Hf": 0.04, "Ca": 0.0, "Ti": 0.75}, "threshold_shift_V": 0.739, "largest_force_left_eV_per_angstrom": 0.117, "dopants": {"Ca": {"effective_coordination_number": 4.69, "oxygen_bond_angstrom": 2.301, "share_of_its_oxygens_on_Si": 0.73, "share_of_its_oxygens_on_Hf": 0.42}, "Ti": {"effective_coordination_number": 4.36, "oxygen_bond_angstrom": 1.854, "share_of_its_oxygens_on_Si": 0.25, "share_of_its_oxygens_on_Hf": 0.5}}, "Si_O_Si_bridges": 39, "oxygens_on_one_Si": 18, "O_O_bonds": 0}, "structure_from_the_learned_potentials": {"cell_angstrom": [10.5, 10.5, 29.0], "elements": "O O O Si O O Si O O Si Si Si O O Si Si O Si O Si O Si Si Si O O Si O Si O O O Si Si O O Si O O Si O O Si O O O O O O O O O O Si O Si Si O O Si O O O O O O O O Si O O O O Hf Hf O O O O O O O O Hf Hf O O Hf O O O Hf O O O O Hf Hf O O O O Hf O Hf O O O Hf O Hf Hf O O O O O Hf Hf Hf O O O Hf Hf O O Hf O Hf O O O Hf O Hf O O O O Hf O Hf O O O O O O O O Ca Ca Ti O Ca Ca O Ca Ti Ca O", "tags": "011011110011110001000010000011011101011110111101000011001110011110001010212112212221211212111111112222111222212212111221122122111222221121122211111111111111111111", "positions_angstrom": [[9.99, 1.163, 5.472], [6.936, 1.306, 11.099], [5.053, 5.684, 20.142], [6.334, 0.602, 7.262], [10.124, 8.089, 9.43], [6.8, 4.282, 15.115], [8.032, 4.468, 14.03], [0.928, 9.072, 11.304], [8.33, 4.993, 7.964], [7.31, 4.896, 9.229], [0.276, 1.76, 9.376], [4.56, 8.774, 9.991], [8.583, 9.714, 10.741], [1.427, 2.683, 10.232], [10.016, 8.405, 7.853], [2.273, 7.023, 7.082], [2.165, 5.665, 6.184], [8.542, 7.419, 13.442], [5.89, 4.426, 8.548], [10.462, 2.546, 6.261], [2.137, 4.033, 8.253], [7.879, 7.685, 6.039], [4.196, 4.248, 11.547], [8.198, 4.75, 6.348], [9.816, 9.944, 7.352], [5.176, 10.099, 6.71], [4.969, 8.501, 6.932], [7.59, 0.715, 6.243], [7.116, 2.876, 11.439], [0.759, 2.929, 12.762], [8.616, 7.689, 7.476], [5.676, 3.58, 11.721], [1.868, 2.343, 11.788], [9.84, 8.682, 10.891], [2.608, 6.528, 8.607], [7.185, 6.172, 10.145], [9.007, 10.452, 6.027], [3.28, 3.061, 12.164], [3.797, 4.685, 10.083], [7.178, 10.418, 10.258], [2.152, 0.746, 11.8], [3.49, 7.952, 6.487], [3.231, 9.397, 15.109], [2.502, 8.038, 14.43], [9.551, 1.899, 10.334], [7.972, 3.342, 12.779], [8.546, 9.016, 5.275], [9.456, 4.563, 14.681], [6.987, 0.029, 8.627], [0.841, 7.789, 7.131], [8.214, 6.169, 5.505], [1.482, 3.083, 5.9], [4.112, 7.658, 11.027], [10.182, 2.299, 17.787], [6.249, 7.796, 6.194], [5.566, 3.624, 7.149], [2.363, 5.146, 9.442], [7.306, 8.47, 13.343], [1.011, 0.297, 9.351], [2.477, 4.132, 6.668], [10.492, 2.224, 7.844], [7.807, 3.673, 10.209], [5.937, 9.416, 10.674], [3.296, 9.799, 9.918], [6.467, 8.882, 16.16], [5.664, 2.043, 7.462], [4.088, 3.887, 6.521], [4.992, 8.235, 8.521], [1.885, 10.223, 10.577], [6.736, 4.058, 6.101], [1.337, 5.441, 10.653], [9.41, 3.754, 5.918], [3.604, 0.317, 21.711], [4.167, 7.339, 19.568], [2.192, 5.574, 22.196], [4.797, 2.063, 20.093], [10.152, 9.144, 19.797], [8.812, 2.076, 23.676], [8.814, 9.071, 23.677], [2.398, 5.345, 20.167], [1.076, 0.325, 21.911], [6.328, 3.826, 21.911], [0.755, 9.075, 23.723], [8.24, 3.903, 19.125], [10.108, 0.324, 23.303], [2.958, 3.576, 18.238], [1.169, 5.66, 16.398], [2.193, 9.074, 22.196], [8.645, 2.637, 17.436], [8.813, 5.576, 23.678], [6.841, 0.8, 14.753], [9.866, 6.831, 16.644], [4.603, 1.16, 17.494], [10.21, 0.788, 18.446], [7.912, 5.649, 20.052], [0.803, 2.396, 16.67], [4.137, 0.384, 19.336], [6.347, 5.466, 16.954], [8.856, 7.319, 21.719], [3.562, 9.072, 23.669], [8.856, 0.32, 21.72], [0.754, 2.075, 23.724], [8.602, 0.21, 19.599], [2.302, 0.713, 18.562], [2.926, 6.88, 16.158], [6.328, 0.327, 21.911], [3.603, 3.821, 21.713], [1.075, 3.824, 21.908], [4.856, 7.324, 23.298], [10.453, 6.359, 18.753], [7.444, 9.075, 22.204], [2.191, 2.075, 22.196], [7.27, 0.091, 18.131], [6.002, 2.074, 23.724], [2.954, 6.595, 18.14], [6.205, 3.962, 18.259], [10.406, 3.56, 18.877], [4.855, 0.323, 23.296], [10.108, 3.824, 23.302], [1.486, 5.02, 18.486], [7.618, 8.953, 20.092], [1.078, 7.324, 21.91], [6.329, 7.326, 21.913], [4.316, 3.935, 19.705], [4.856, 3.824, 23.297], [6.003, 5.574, 23.725], [5.143, 9.143, 19.19], [2.846, 1.8, 16.719], [2.563, 8.933, 19.902], [7.443, 2.075, 22.203], [3.561, 2.072, 23.666], [3.563, 5.576, 23.668], [0.756, 5.573, 23.723], [10.108, 7.323, 23.302], [5.845, 7.038, 18.08], [8.997, 7.373, 19.674], [3.605, 7.32, 21.711], [8.468, 8.019, 17.798], [4.566, 5.803, 15.836], [8.853, 3.823, 21.72], [7.443, 5.575, 22.205], [6.002, 9.076, 23.724], [1.143, 9.525, 18.561], [9.501, 7.638, 12.113], [9.34, 7.465, 14.829], [3.589, 8.716, 16.574], [4.172, 5.471, 12.609], [7.867, 2.11, 20.035], [0.722, 8.324, 17.052], [3.108, 3.148, 15.369], [4.547, 9.663, 14.188], [6.058, 6.94, 11.816], [0.922, 3.683, 14.825], [6.706, 8.793, 17.928], [7.776, 5.949, 13.251], [6.674, 1.781, 16.756], [2.333, 7.081, 12.137], [2.457, 0.264, 15.456], [10.014, 3.975, 11.18], [6.347, 9.679, 14.521], [4.691, 4.061, 14.303], [8.326, 5.462, 17.28]]}, "structure_after_r2SCAN": {"cell_angstrom": [10.5, 10.5, 29.0], "elements": "O O O Si O O Si O O Si Si Si O O Si Si O Si O Si O Si Si Si O O Si O Si O O O Si Si O O Si O O Si O O Si O O O O O O O O O O Si O Si Si O O Si O O O O O O O O Si O O O O Hf Hf O O O O O O O O Hf Hf O O Hf O O O Hf O O O O Hf Hf O O O O Hf O Hf O O O Hf O Hf Hf O O O O O Hf Hf Hf O O O Hf Hf O O Hf O Hf O O O Hf O Hf O O O O Hf O Hf O O O O O O O O Ca Ca Ti O Ca Ca O Ca Ti Ca O", "tags": "011011110011110001000010000011011101011110111101000011001110011110001010212112212221211212111111112222111222212212111221122122111222221121122211111111111111111111", "positions_angstrom": [[9.99, 1.163, 5.472], [6.948, 1.209, 11.033], [5.022, 4.627, 19.844], [6.334, 0.602, 7.262], [10.11, 8.01, 9.413], [6.764, 3.844, 14.852], [8.06, 4.123, 13.914], [0.821, 8.932, 11.353], [8.33, 4.993, 7.964], [7.31, 4.896, 9.229], [0.29, 1.635, 9.33], [4.544, 8.626, 10.03], [8.518, 9.56, 10.746], [1.51, 2.518, 10.095], [10.016, 8.405, 7.853], [2.273, 7.023, 7.082], [2.165, 5.665, 6.184], [8.538, 7.062, 13.375], [5.89, 4.426, 8.548], [10.462, 2.546, 6.261], [2.137, 4.033, 8.253], [7.879, 7.685, 6.039], [4.271, 4.033, 11.476], [8.198, 4.75, 6.348], [9.816, 9.944, 7.352], [5.176, 10.099, 6.71], [4.969, 8.501, 6.932], [7.59, 0.715, 6.243], [7.239, 2.75, 11.322], [0.964, 3.007, 12.589], [8.616, 7.689, 7.476], [5.825, 3.528, 11.643], [1.951, 2.205, 11.636], [9.768, 8.518, 10.894], [2.608, 6.528, 8.607], [7.193, 6.148, 10.164], [9.007, 10.452, 6.027], [3.491, 2.677, 11.898], [3.825, 4.636, 10.08], [7.135, 10.295, 10.239], [2.006, 0.602, 11.805], [3.49, 7.952, 6.487], [3.057, 8.437, 15.091], [2.341, 7.105, 14.396], [9.602, 1.821, 10.335], [8.149, 3.028, 12.676], [8.546, 9.016, 5.275], [9.429, 4.239, 14.748], [6.987, 0.029, 8.627], [0.841, 7.789, 7.131], [8.214, 6.169, 5.505], [1.482, 3.083, 5.9], [4.18, 7.431, 11.012], [10.115, 1.247, 17.573], [6.249, 7.796, 6.194], [5.566, 3.624, 7.149], [2.412, 5.131, 9.413], [7.229, 8.025, 13.276], [0.964, 0.137, 9.337], [2.477, 4.132, 6.668], [10.492, 2.224, 7.844], [7.881, 3.639, 10.133], [5.856, 9.385, 10.688], [3.203, 9.566, 10.019], [6.336, 8.199, 16.001], [5.664, 2.043, 7.462], [4.088, 3.887, 6.521], [4.992, 8.235, 8.521], [1.783, 10.043, 10.601], [6.736, 4.058, 6.101], [1.357, 5.358, 10.6], [9.41, 3.754, 5.918], [3.627, -0.776, 21.508], [4.17, 6.336, 19.362], [2.215, 4.481, 21.993], [4.706, 1.006, 19.851], [10.151, 8.044, 19.525], [8.835, 0.982, 23.472], [8.837, 7.978, 23.474], [2.37, 4.16, 19.97], [1.1, -0.769, 21.708], [6.351, 2.732, 21.708], [0.778, 7.982, 23.52], [8.204, 2.852, 18.922], [10.131, -0.77, 23.1], [2.906, 2.548, 17.963], [1.136, 4.594, 16.242], [2.216, 7.981, 21.993], [8.594, 1.622, 17.191], [8.836, 4.482, 23.475], [6.389, 0.23, 14.624], [9.754, 5.774, 16.355], [4.483, 0.082, 17.274], [10.154, -0.279, 18.179], [7.864, 4.571, 19.88], [0.719, 1.417, 16.45], [4.035, -0.676, 19.127], [6.243, 4.469, 16.827], [8.879, 6.225, 21.515], [3.586, 7.979, 23.466], [8.879, -0.774, 21.517], [0.777, 0.982, 23.521], [8.635, -0.869, 19.423], [2.208, -0.29, 18.397], [2.782, 5.892, 16.067], [6.352, -0.767, 21.707], [3.626, 2.728, 21.51], [1.098, 2.731, 21.705], [4.879, 6.231, 23.094], [10.379, 5.273, 18.534], [7.467, 7.982, 22.0], [2.214, 0.982, 21.992], [7.264, -0.909, 18.022], [6.025, 0.981, 23.521], [2.858, 5.586, 18.038], [6.143, 2.869, 18.038], [10.351, 2.477, 18.689], [4.878, -0.77, 23.093], [10.131, 2.73, 23.099], [1.411, 3.967, 18.296], [7.621, 7.879, 19.894], [1.1, 6.23, 21.707], [6.352, 6.232, 21.709], [4.226, 2.889, 19.48], [4.879, 2.731, 23.094], [6.026, 4.481, 23.522], [5.147, 8.141, 19.03], [2.766, 0.852, 16.527], [2.568, 7.912, 19.685], [7.466, 0.982, 21.999], [3.584, 0.979, 23.463], [3.586, 4.482, 23.464], [0.779, 4.48, 23.519], [10.131, 6.23, 23.099], [5.791, 6.096, 17.851], [8.931, 6.287, 19.431], [3.628, 6.227, 21.508], [8.387, 6.981, 17.552], [4.399, 4.748, 15.811], [8.876, 2.729, 21.517], [7.466, 4.482, 22.001], [6.025, 7.983, 23.521], [1.138, 8.455, 18.298], [9.464, 7.407, 12.063], [9.281, 6.979, 14.78], [3.467, 7.752, 16.533], [4.117, 5.098, 12.668], [7.889, 1.041, 19.834], [0.744, 7.166, 16.849], [3.011, 2.113, 15.079], [4.311, 8.748, 14.085], [5.97, 6.52, 11.893], [0.802, 2.847, 14.731], [6.67, 7.836, 17.734], [7.879, 5.555, 13.094], [6.545, 0.766, 16.772], [2.386, 6.771, 12.13], [2.207, -0.753, 15.419], [10.101, 3.941, 11.028], [6.087, 9.054, 14.416], [4.609, 3.2, 14.125], [8.226, 4.438, 17.192]]}, "run_times": ["melt and quench of 2 cells with the learned potential PET-MAD, 64 runs (162 atoms): 3,599 to 6,695 s each on 4 vCPUs (AMD EPYC, Intel Xeon).", "r²SCAN relaxation, 128 runs (162 atoms): 122 to 796 s each on 16 vCPUs (AMD EPYC, Intel Xeon).", "HSE06 single point, 4 runs (162 atoms): 448 to 781 s each on 16 vCPUs (AMD EPYC, Intel Xeon)."]}